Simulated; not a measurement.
{"formula": "MnTi3Sb2(PO4)6", "space_group": "P1", "property": "magnetic ground state among collinear orders", "method": {"name": "r²SCAN+U (U = 1.7 eV on Mn and 1.4 eV on Ti)", "program": "dft", "known_error": "On oxides and halides with a U in our tests, it told rightly whether a magnet has a net moment or is an antiferromagnet in 158 of 184, missed measured ordered moments by 0.3 μB on average, and gave an order to 10 of 11 that really have none. Its competing phases and elements may have used any of our builds. Put on one zero, their energies agreed within 0.13 meV per atom in nine of ten, but about one magnetic run in fifty ended in another state."}, "notes": ["The moments are spins alone, and a site's is that within a sphere whose radius is about 0.4 of its atom's shortest bond.", "A label such as Ti1 counts that element's sites, in the structure's order.", "The values with spin–orbit coupling rest on a further run, with no atom moved and the spins started along c. All the others leave it out.", "In our tests on oxides, the gap in r²SCAN with a U missed measured ones by 0.5 eV on average, and was about as often too wide as too narrow.", "With a U, an order of the d orbitals can distort a crystal far more than it really does."], "caution": "Some of these results are doubtful; see the notes after them.", "values": {"magnetic_order": "ferrimagnetic", "kind_of_order_is_decided_in_this_method": false, "net_moment_μB_per_formula_unit": 3.0, "magnetisation_T": 0.072, "site_moments_μB": {"Mn": 4.12, "Ti1": -0.72, "Ti2": -0.04, "Ti3": -0.69}, "with_spin_orbit": {"sizes_of_spin_moments_μB": {"Mn": 4.12, "Ti": {"from": 0.04, "to": 0.72}}, "net_spin_moment_μB_per_formula_unit": 3.0}, "without_it_on_the_same_k_points": {"sizes_of_spin_moments_μB": {"Mn": 4.12, "Ti": {"from": 0.04, "to": 0.72}}, "net_spin_moment_μB_per_formula_unit": 3.0}, "list_of_orders": [{"order": "the ground state's order (spins opposed in all of the Mn–Ti1 pairs at 4.33 Å, all of the Mn–Ti3 pairs at 4.98 Å, all at 5.03 Å and all of the Mn–Ti1 pairs at 5.92 Å)", "energy_meV_per_magnetic_atom": -0.1}, {"order": "spins opposed in all of the Mn–Ti1 pairs at 4.33 Å, half of the Mn–Ti3 pairs at 4.98 Å, all at 5.03 Å and all of the Mn–Ti1 pairs at 5.92 Å", "energy_meV_per_magnetic_atom": -0.1}, {"order": "spins opposed in all of the Mn–Ti1 pairs at 4.33 Å, half of the Mn–Ti3 pairs at 4.98 Å, all at 5.03 Å and none of the Mn–Ti1 pairs at 5.92 Å", "energy_meV_per_magnetic_atom": -0.1}, {"order": "parallel spins", "energy_meV_per_magnetic_atom": 0}]}, "structure": {"cell": {"a": 8.589, "b": 8.597, "c": 9.058, "alpha": 117.89, "beta": 90.13, "gamma": 119.95}, "sites": [["Mn", "1a", 0, 0, 0], ["Ti", "1a", 0.196, 0.3819, 0.5682], ["Ti", "1a", 0.5019, 0.9908, 0.4859], ["Ti", "1a", 0.6966, 0.386, 0.0773], ["Sb", "1a", 0.372, 0.7246, 0.0867], ["Sb", "1a", 0.8635, 0.7219, 0.5844], ["P", "1a", 0.099, 0.4744, 0.2622], ["P", "1a", 0.2964, 0.1722, 0.7591], ["P", "1a", 0.3807, 0.1632, 0.257], ["P", "1a", 0.5942, 0.8847, 0.7667], ["P", "1a", 0.7933, 0.88, 0.2569], ["P", "1a", 0.8853, 0.4686, 0.7639], ["O", "1a", 0.0719, 0.5045, 0.7446], ["O", "1a", 0.1041, 0.3116, 0.0983], ["O", "1a", 0.1206, 0.9807, 0.7593], ["O", "1a", 0.1629, 0.4937, 0.4301], ["O", "1a", 0.2061, 0.9912, 0.0989], ["O", "1a", 0.2344, 0.2936, 0.7288], ["O", "1a", 0.2566, 0.6975, 0.281], ["O", "1a", 0.3466, 0.0553, 0.5962], ["O", "1a", 0.3531, 0.2816, 0.4288], ["O", "1a", 0.4431, 0.6783, 0.7457], ["O", "1a", 0.4526, 0.0288, 0.2772], ["O", "1a", 0.4546, 0.3089, 0.926], ["O", "1a", 0.5444, 0.3214, 0.2286], ["O", "1a", 0.5465, 0.8835, 0.5996], ["O", "1a", 0.5897, 0.8335, 0.2833], ["O", "1a", 0.6311, 0.0791, 0.9305], ["O", "1a", 0.7214, 0.2565, 0.5979], ["O", "1a", 0.7781, 0.874, 0.0873], ["O", "1a", 0.7853, 0.8986, 0.7643], ["O", "1a", 0.7964, 0.7003, 0.2463], ["O", "1a", 0.8528, 0.4727, 0.9287], ["O", "1a", 0.8697, 0.6435, 0.7623], ["O", "1a", 0.9175, 0.463, 0.2506], ["O", "1a", 0.9435, 0.0918, 0.4175]], "relaxed_in": "r²SCAN+U (U = 1.7 eV on Mn and 1.4 eV on Ti)", "starting_structure": "a calculated one from the Alexandria database"}, "ground_state": {"method": "r²SCAN+U", "program": "dft", "energy_above_hull_meV_per_atom": 75}, "notes_on_the_results": {"notes": ["A second start reached a lower form with another magnetic state, so the kind of order isn't decided.", "By their coarse meshes of k-points, the list's energies can be several meV off.", "The lowest orders that were compared lie within 1 meV per magnetic atom of each other, so in this method the crystal would order only below about 10 K, if at all, unless other pairs of spins couple more strongly.", "The crystal's relaxation began in space group R3 with 36 atoms in the primitive cell, and didn't keep that symmetry.", "Started from a learned potential's guess instead, DFT relaxes the crystal into another form, with space group P1 and 13.40 Å³ per atom, which is 7 meV per atom lower, and which the energy above the hull doesn't count. That form is antiferromagnetic, with moments of up to 4.07 μB within atomic spheres.", "The magnetic order is undecided, since the lowest states are too close to rank with confidence. One of them has opposed spins and no net moment, and the values are for another. Spins are opposed in all of the Mn–Ti1 pairs at 4.33 Å and in all of the Mn–Ti3 pairs at 4.98 Å.", "This is the lowest state found from 16 collinear starts. The list's distances and energies, per magnetic atom, are from rougher runs with fewer k-points, on the structure relaxed from parallel spins. With the full k-points, and relaxed only where that promised a gain, this state lies 0.1 meV per magnetic atom below parallel spins. Relaxing this order promised next to no gain, so its structure is the one to which the parallel start relaxed. In the rougher runs, an opposed order at +0.2 meV per magnetic atom has a gap in r²SCAN+U that is 0.06 eV wider than parallel spins'. The list leaves out further states, from 0.0 up. The atoms that count as magnetic here are all of the Mn and 2/3 of the Ti.", "The electrons with a U may settle in several states, and this is the lowest that a search found in this cell. The orbitals with a U have less symmetry than the starting structure, and the atoms were free to follow."]}}